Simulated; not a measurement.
{"series": "Responses to fields and strains: GaN with n Lu on cation sites, in a cell of 48 formula units, stress-free", "what_changes": "the number n", "about": "These values are gathered from the members' own records, and the series may have further members that aren't given here. A pair of members is compared in the methods that have both. The methods disagree on it if two put it in opposite orders, each by more than any stated margin, and it's otherwise too close to tell if one is within that margin. Signs are counted likewise. A percentage is null where the mean size is within the margin. Agreement between methods doesn't show that they're right.", "quantities": [{"quantity": "the wurtzite phase's static permittivity along c", "methods_and_checks": ["DFT, for one domain at 0 K, from structures that the learned potential PET-MAD proposed. Each functional has its own relaxations. Against measurements, the static permittivity of stress-free cells in r²SCAN+rVV10 had errors of +0 to +1% (2 values) in GaN."], "members": [{"member": "n = 0 (Ga48N48)", "r²SCAN+rVV10": 10.54, "r²SCAN": 10.63, "PBEsol": 11.19, "LDA": 10.7, "HSE06": 10.28}, {"member": "n = 2 (Ga46Lu2N48)", "r²SCAN+rVV10": 10.76, "r²SCAN": 10.85, "PBEsol": 11.41, "LDA": 10.93, "HSE06": 10.52}, {"member": "n = 4 (Ga44Lu4N48)", "r²SCAN+rVV10": 11.11, "r²SCAN": 11.2, "PBEsol": 11.76, "LDA": 11.28, "HSE06": 10.88}, {"member": "n = 8 (Ga40Lu8N48)", "r²SCAN+rVV10": 11.68, "r²SCAN": 11.76, "PBEsol": 12.34, "LDA": 11.88, "HSE06": 11.47}, {"member": "n = 12 (Ga36Lu12N48)", "r²SCAN+rVV10": 12.32, "r²SCAN": 12.4, "PBEsol": 13.0, "LDA": 12.55, "HSE06": 12.13}, {"member": "n = 16 (Ga32Lu16N48)", "r²SCAN+rVV10": 12.94, "r²SCAN": 12.98, "PBEsol": 13.62, "LDA": 13.19, "HSE06": 12.75}, {"member": "n = 20 (Ga28Lu20N48)", "r²SCAN+rVV10": 13.1, "r²SCAN": 13.12, "PBEsol": 13.77, "LDA": 13.39, "HSE06": 12.87}, {"member": "n = 24 (Ga24Lu24N48)", "r²SCAN+rVV10": 14.44, "r²SCAN": 14.39, "PBEsol": 15.15, "LDA": 14.82, "HSE06": 14.17}], "agreement": {"margin": 0.05, "all methods": {"on_each_member's_sign": {"agree": 8, "disagree": 0}, "on_each_pair's_order": {"agree": 28, "disagree": 0}}, "r²SCAN against r²SCAN+rVV10": {"on_each_member's_sign": {"agree": 8, "disagree": 0}, "on_each_pair's_order": {"agree": 28, "disagree": 0}, "mean_difference": 0.055, "mean_absolute_difference_as_percent_of_the_mean_size": 0.6, "mean_absolute_difference_in_changes_between_members_as_percent_of_their_mean_size": 3.3}, "PBEsol against r²SCAN+rVV10": {"on_each_member's_sign": {"agree": 8, "disagree": 0}, "on_each_pair's_order": {"agree": 28, "disagree": 0}, "mean_difference": 0.669, "mean_absolute_difference_as_percent_of_the_mean_size": 5.5, "mean_absolute_difference_in_changes_between_members_as_percent_of_their_mean_size": 1.5}, "LDA against r²SCAN+rVV10": {"on_each_member's_sign": {"agree": 8, "disagree": 0}, "on_each_pair's_order": {"agree": 28, "disagree": 0}, "mean_difference": 0.231, "mean_absolute_difference_as_percent_of_the_mean_size": 1.9, "mean_absolute_difference_in_changes_between_members_as_percent_of_their_mean_size": 5.3}, "HSE06 against r²SCAN+rVV10": {"on_each_member's_sign": {"agree": 8, "disagree": 0}, "on_each_pair's_order": {"agree": 28, "disagree": 0}, "mean_difference": -0.227, "mean_absolute_difference_as_percent_of_the_mean_size": 1.9, "mean_absolute_difference_in_changes_between_members_as_percent_of_their_mean_size": 2.2}}}, {"quantity": "the wurtzite phase's e33, in C/m²", "methods_and_checks": ["DFT, for one domain at 0 K, from structures that the learned potential PET-MAD proposed. Each functional has its own relaxations. This quantity wasn't checked against measurements in GaN."], "members": [{"member": "n = 0 (Ga48N48)", "r²SCAN+rVV10": 0.79, "r²SCAN": 0.73, "PBEsol": 0.75, "LDA": 0.81, "HSE06": 0.77}, {"member": "n = 2 (Ga46Lu2N48)", "r²SCAN+rVV10": 0.87, "r²SCAN": 0.81, "PBEsol": 0.83, "LDA": 0.89, "HSE06": 0.86}, {"member": "n = 4 (Ga44Lu4N48)", "r²SCAN+rVV10": 1.03, "r²SCAN": 0.97, "PBEsol": 0.98, "LDA": 1.05, "HSE06": 1.02}, {"member": "n = 8 (Ga40Lu8N48)", "r²SCAN+rVV10": 1.26, "r²SCAN": 1.19, "PBEsol": 1.21, "LDA": 1.28, "HSE06": 1.25}, {"member": "n = 12 (Ga36Lu12N48)", "r²SCAN+rVV10": 1.53, "r²SCAN": 1.45, "PBEsol": 1.48, "LDA": 1.55, "HSE06": 1.5}, {"member": "n = 16 (Ga32Lu16N48)", "r²SCAN+rVV10": 1.76, "r²SCAN": 1.66, "PBEsol": 1.71, "LDA": 1.79, "HSE06": 1.72}, {"member": "n = 20 (Ga28Lu20N48)", "r²SCAN+rVV10": 1.88, "r²SCAN": 1.77, "PBEsol": 1.82, "LDA": 1.9, "HSE06": 1.83}, {"member": "n = 24 (Ga24Lu24N48)", "r²SCAN+rVV10": 2.41, "r²SCAN": 2.29, "PBEsol": 2.39, "LDA": 2.49, "HSE06": 2.33}], "agreement": {"margin": 0.015, "all methods": {"on_each_member's_sign": {"agree": 8, "disagree": 0}, "on_each_pair's_order": {"agree": 28, "disagree": 0}}, "r²SCAN against r²SCAN+rVV10": {"on_each_member's_sign": {"agree": 8, "disagree": 0}, "on_each_pair's_order": {"agree": 28, "disagree": 0}, "mean_difference": -0.0825, "mean_absolute_difference_as_percent_of_the_mean_size": 5.7, "mean_absolute_difference_in_changes_between_members_as_percent_of_their_mean_size": 4.2}, "PBEsol against r²SCAN+rVV10": {"on_each_member's_sign": {"agree": 8, "disagree": 0}, "on_each_pair's_order": {"agree": 28, "disagree": 0}, "mean_difference": -0.045, "mean_absolute_difference_as_percent_of_the_mean_size": 3.1, "mean_absolute_difference_in_changes_between_members_as_percent_of_their_mean_size": 1.9}, "LDA against r²SCAN+rVV10": {"on_each_member's_sign": {"agree": 8, "disagree": 0}, "on_each_pair's_order": {"agree": 28, "disagree": 0}, "mean_difference": 0.0288, "mean_absolute_difference_as_percent_of_the_mean_size": 2.0, "mean_absolute_difference_in_changes_between_members_as_percent_of_their_mean_size": 2.5}, "HSE06 against r²SCAN+rVV10": {"on_each_member's_sign": {"agree": 8, "disagree": 0}, "on_each_pair's_order": {"agree": 28, "disagree": 0}, "mean_difference": -0.0312, "mean_absolute_difference_as_percent_of_the_mean_size": 2.2, "mean_absolute_difference_in_changes_between_members_as_percent_of_their_mean_size": 4.2}}}, {"quantity": "the wurtzite phase's d33 with its plane clamped, in pm/V", "methods_and_checks": ["DFT, for one domain at 0 K, from structures that the learned potential PET-MAD proposed. Each functional has its own relaxations. This quantity wasn't checked against measurements in GaN."], "members": [{"member": "n = 0 (Ga48N48)", "r²SCAN+rVV10": 1.96, "r²SCAN": 1.82, "PBEsol": 1.96, "LDA": 1.98, "HSE06": 1.92}, {"member": "n = 2 (Ga46Lu2N48)", "r²SCAN+rVV10": 2.34, "r²SCAN": 2.19, "PBEsol": 2.34, "LDA": 2.35, "HSE06": 2.32}, {"member": "n = 4 (Ga44Lu4N48)", "r²SCAN+rVV10": 3.03, "r²SCAN": 2.85, "PBEsol": 3.04, "LDA": 3.03, "HSE06": 3.02}, {"member": "n = 8 (Ga40Lu8N48)", "r²SCAN+rVV10": 4.26, "r²SCAN": 4.03, "PBEsol": 4.33, "LDA": 4.28, "HSE06": 4.24}, {"member": "n = 12 (Ga36Lu12N48)", "r²SCAN+rVV10": 5.89, "r²SCAN": 5.6, "PBEsol": 6.04, "LDA": 5.95, "HSE06": 5.82}, {"member": "n = 16 (Ga32Lu16N48)", "r²SCAN+rVV10": 7.81, "r²SCAN": 7.39, "PBEsol": 8.04, "LDA": 7.92, "HSE06": 7.69}, {"member": "n = 20 (Ga28Lu20N48)", "r²SCAN+rVV10": 9.53, "r²SCAN": 8.93, "PBEsol": 9.67, "LDA": 9.57, "HSE06": 9.3}, {"member": "n = 24 (Ga24Lu24N48)", "r²SCAN+rVV10": 14.47, "r²SCAN": 13.76, "PBEsol": 15.28, "LDA": 15.09, "HSE06": 14.11}], "agreement": {"margin": 0.05, "all methods": {"on_each_member's_sign": {"agree": 8, "disagree": 0}, "on_each_pair's_order": {"agree": 28, "disagree": 0}}, "r²SCAN against r²SCAN+rVV10": {"on_each_member's_sign": {"agree": 8, "disagree": 0}, "on_each_pair's_order": {"agree": 28, "disagree": 0}, "mean_difference": -0.34, "mean_absolute_difference_as_percent_of_the_mean_size": 5.5, "mean_absolute_difference_in_changes_between_members_as_percent_of_their_mean_size": 5.0}, "PBEsol against r²SCAN+rVV10": {"on_each_member's_sign": {"agree": 8, "disagree": 0}, "on_each_pair's_order": {"agree": 28, "disagree": 0}, "mean_difference": 0.176, "mean_absolute_difference_as_percent_of_the_mean_size": 2.9, "mean_absolute_difference_in_changes_between_members_as_percent_of_their_mean_size": 5.2}, "LDA against r²SCAN+rVV10": {"on_each_member's_sign": {"agree": 8, "disagree": 0}, "on_each_pair's_order": {"agree": 28, "disagree": 0}, "mean_difference": 0.11, "mean_absolute_difference_as_percent_of_the_mean_size": 1.8, "mean_absolute_difference_in_changes_between_members_as_percent_of_their_mean_size": 3.6}, "HSE06 against r²SCAN+rVV10": {"on_each_member's_sign": {"agree": 8, "disagree": 0}, "on_each_pair's_order": {"agree": 28, "disagree": 0}, "mean_difference": -0.109, "mean_absolute_difference_as_percent_of_the_mean_size": 1.8, "mean_absolute_difference_in_changes_between_members_as_percent_of_their_mean_size": 2.7}}}, {"quantity": "the wurtzite phase's thickness coupling kt², in %", "methods_and_checks": ["DFT, for one domain at 0 K, from structures that the learned potential PET-MAD proposed. Each functional has its own relaxations. This quantity wasn't checked against measurements in GaN."], "members": [{"member": "n = 0 (Ga48N48)", "r²SCAN+rVV10": 1.6, "r²SCAN": 1.4, "PBEsol": 1.5, "LDA": 1.7, "HSE06": 1.6}, {"member": "n = 2 (Ga46Lu2N48)", "r²SCAN+rVV10": 2.1, "r²SCAN": 1.8, "PBEsol": 1.9, "LDA": 2.1, "HSE06": 2.1}, {"member": "n = 4 (Ga44Lu4N48)", "r²SCAN+rVV10": 3.1, "r²SCAN": 2.7, "PBEsol": 2.8, "LDA": 3.1, "HSE06": 3.1}, {"member": "n = 8 (Ga40Lu8N48)", "r²SCAN+rVV10": 4.9, "r²SCAN": 4.4, "PBEsol": 4.6, "LDA": 4.9, "HSE06": 4.9}, {"member": "n = 12 (Ga36Lu12N48)", "r²SCAN+rVV10": 7.6, "r²SCAN": 6.9, "PBEsol": 7.2, "LDA": 7.7, "HSE06": 7.5}, {"member": "n = 16 (Ga32Lu16N48)", "r²SCAN+rVV10": 10.7, "r²SCAN": 9.7, "PBEsol": 10.3, "LDA": 10.8, "HSE06": 10.5}, {"member": "n = 20 (Ga28Lu20N48)", "r²SCAN+rVV10": 13.4, "r²SCAN": 12.0, "PBEsol": 12.6, "LDA": 13.3, "HSE06": 13.0}, {"member": "n = 24 (Ga24Lu24N48)", "r²SCAN+rVV10": 21.4, "r²SCAN": 19.9, "PBEsol": 21.4, "LDA": 22.2, "HSE06": 20.8}], "agreement": {"margin": 0.15, "all methods": {"on_each_member's_sign": {"agree": 8, "disagree": 0}, "on_each_pair's_order": {"agree": 28, "disagree": 0}}, "r²SCAN against r²SCAN+rVV10": {"on_each_member's_sign": {"agree": 8, "disagree": 0}, "on_each_pair's_order": {"agree": 28, "disagree": 0}, "mean_difference": -0.75, "mean_absolute_difference_as_percent_of_the_mean_size": 9.3, "mean_absolute_difference_in_changes_between_members_as_percent_of_their_mean_size": 7.5}, "PBEsol against r²SCAN+rVV10": {"on_each_member's_sign": {"agree": 8, "disagree": 0}, "on_each_pair's_order": {"agree": 28, "disagree": 0}, "mean_difference": -0.312, "mean_absolute_difference_as_percent_of_the_mean_size": 3.9, "mean_absolute_difference_in_changes_between_members_as_percent_of_their_mean_size": 3.5}, "LDA against r²SCAN+rVV10": {"on_each_member's_sign": {"agree": 8, "disagree": 0}, "on_each_pair's_order": {"agree": 28, "disagree": 0}, "mean_difference": 0.125, "mean_absolute_difference_as_percent_of_the_mean_size": 1.9, "mean_absolute_difference_in_changes_between_members_as_percent_of_their_mean_size": 3.3}, "HSE06 against r²SCAN+rVV10": {"on_each_member's_sign": {"agree": 8, "disagree": 0}, "on_each_pair's_order": {"agree": 28, "disagree": 0}, "mean_difference": -0.162, "mean_absolute_difference_as_percent_of_the_mean_size": 2.0, "mean_absolute_difference_in_changes_between_members_as_percent_of_their_mean_size": 3.1}}}, {"quantity": "the wurtzite phase's C33, in GPa", "methods_and_checks": ["DFT, for one domain at 0 K, from structures that the learned potential PET-MAD proposed. Each functional has its own relaxations. Against measurements, the stiffness of stress-free cells in r²SCAN+rVV10 had errors of −2 to +5% (5 values) in GaN."], "members": [{"member": "n = 0 (Ga48N48)", "r²SCAN+rVV10": 404.0, "r²SCAN": 399.0, "PBEsol": 382.0, "LDA": 409.0, "HSE06": 401.0}, {"member": "n = 2 (Ga46Lu2N48)", "r²SCAN+rVV10": 374.0, "r²SCAN": 370.0, "PBEsol": 353.0, "LDA": 378.0, "HSE06": 371.0}, {"member": "n = 4 (Ga44Lu4N48)", "r²SCAN+rVV10": 342.0, "r²SCAN": 339.0, "PBEsol": 324.0, "LDA": 346.0, "HSE06": 339.0}, {"member": "n = 8 (Ga40Lu8N48)", "r²SCAN+rVV10": 296.0, "r²SCAN": 294.0, "PBEsol": 280.0, "LDA": 298.0, "HSE06": 294.0}, {"member": "n = 12 (Ga36Lu12N48)", "r²SCAN+rVV10": 260.0, "r²SCAN": 259.0, "PBEsol": 246.0, "LDA": 261.0, "HSE06": 258.0}, {"member": "n = 16 (Ga32Lu16N48)", "r²SCAN+rVV10": 225.0, "r²SCAN": 225.0, "PBEsol": 213.0, "LDA": 226.0, "HSE06": 224.0}, {"member": "n = 20 (Ga28Lu20N48)", "r²SCAN+rVV10": 197.0, "r²SCAN": 199.0, "PBEsol": 188.0, "LDA": 199.0, "HSE06": 197.0}, {"member": "n = 24 (Ga24Lu24N48)", "r²SCAN+rVV10": 167.0, "r²SCAN": 167.0, "PBEsol": 156.0, "LDA": 165.0, "HSE06": 165.0}], "agreement": {"margin": 1.5, "all methods": {"on_each_member's_sign": {"agree": 8, "disagree": 0}, "on_each_pair's_order": {"agree": 28, "disagree": 0}}, "r²SCAN against r²SCAN+rVV10": {"on_each_member's_sign": {"agree": 8, "disagree": 0}, "on_each_pair's_order": {"agree": 28, "disagree": 0}, "mean_difference": -1.62, "mean_absolute_difference_as_percent_of_the_mean_size": 0.8, "mean_absolute_difference_in_changes_between_members_as_percent_of_their_mean_size": 2.7}, "PBEsol against r²SCAN+rVV10": {"on_each_member's_sign": {"agree": 8, "disagree": 0}, "on_each_pair's_order": {"agree": 28, "disagree": 0}, "mean_difference": -15.4, "mean_absolute_difference_as_percent_of_the_mean_size": 5.4, "mean_absolute_difference_in_changes_between_members_as_percent_of_their_mean_size": 5.5}, "LDA against r²SCAN+rVV10": {"on_each_member's_sign": {"agree": 8, "disagree": 0}, "on_each_pair's_order": {"agree": 28, "disagree": 0}, "mean_difference": 2.12, "mean_absolute_difference_as_percent_of_the_mean_size": 0.9, "mean_absolute_difference_in_changes_between_members_as_percent_of_their_mean_size": 2.5}, "HSE06 against r²SCAN+rVV10": {"on_each_member's_sign": {"agree": 8, "disagree": 0}, "on_each_pair's_order": {"agree": 28, "disagree": 0}, "mean_difference": -2.0, "mean_absolute_difference_as_percent_of_the_mean_size": 0.7, "mean_absolute_difference_in_changes_between_members_as_percent_of_their_mean_size": 1.2}}}]}